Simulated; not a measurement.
{"formula": "C4H10Cl2FeN2", "space_group": "C2/c", "property": "Bader charges", "method": {"name": "r²SCAN+rVV10, with Bader's analysis of the density", "program": "our DFT code", "known_error": "In our tests on over 100 crystals, our DFT code's and VASP's mean charges of an element differed by 0.01 e in the median, and by about 0.3 e at most, in perchlorates, where our DFT code's match a calculation with all the electrons."}, "notes": ["Sites are numbered by element in the order of the structure's list, and are given only where an element's atoms differ by 0.05 e or more.", "A Bader charge is not an oxidation state: in a salt it's usually smaller, and in an alloy it also counts how the atoms share the space.", "Our own script averages the atoms' charges, and gives any maximum of the density on a bond between two like atoms of a non-metal or metalloid to those atoms.", "The remaining notes are on the crystal's structure and ground state.", "Without a U, the gap in r²SCAN+rVV10 of a compound with moments on an open d shell can be several times too narrow.", "r²SCAN+rVV10 can choose the wrong magnetic order, or give one to a crystal that really has none."], "caution": "The crystal's structure or ground state is in some doubt; see the notes after the results.", "values": {"mean_charges_e": {"N": -1.13, "H": 0.11, "Fe": 1.33, "C": 0.31, "Cl": -0.73}, "charges_of_unlike_sites_e": {"H1": 0.04, "H2": 0.03, "H3": 0.42, "H4": 0.05, "H5": 0.04}, "mean_basin_volumes_Å3": {"N": 10.2, "H": 5.7, "Fe": 10.9, "C": 7.6, "Cl": 28.9}}, "structure": {"cell": {"a": 9.336, "b": 12.829, "c": 6.363, "beta": 91.49}, "sites": [["N", "8f", 0.1484, 0.1703, 0.4277], ["H", "8f", -0.0072, 0.2768, 0.5236], ["H", "8f", 0.1078, 0.3226, 0.326], ["H", "8f", 0.145, 0.1307, 0.5675], ["H", "8f", 0.168, 0.41, 0.6646], ["H", "8f", 0.1969, 0.2874, 0.7862], ["Fe", "4e", 0, 0.072, 0.25], ["C", "8f", 0.1035, 0.2783, 0.4724], ["C", "8f", 0.2008, 0.3296, 0.6375], ["Cl", "8f", 0.1475, 0.0721, 0.9266]], "relaxed_in": "r²SCAN+rVV10", "starting_structure": "a measured one from the Crystallography Open Database"}, "ground_state": {"method": "r²SCAN+rVV10", "program": "our DFT code", "energy_above_hull_meV_per_atom": 138, "magnetic_order": "ferromagnetic", "kind_of_order_is_decided_in_this_method": false}, "notes_on_the_results": {"notes": ["The basins leave out 8% of the cell, where the density is under 0.001 electrons per bohr³.", "The remaining notes are on the crystal's structure and ground state.", "The magnetic order is undecided, since an order that lay near or below parallel spins in rougher runs has no final run on this structure."]}, "run_times": {"this_property": ["Our DFT code, r²SCAN+rVV10 single point with Bader charges (76 atoms, 60 k-points, spin-polarised): 3.5 min on 16 vCPUs (AMD EPYC)."]}}